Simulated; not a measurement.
{"step": "In• + NH₃ → In–NH₂ + H", "site": "a dangling bond on In, backed by two As and one O", "place": "0.3 Å into the InAs from interface 1, the upper cation-terminated (001) face of InAs under HfO₂", "stack": "HfO₂ on In-terminated InAs(001)", "series": ["a molecule that passivates one dangling bond and frees an H atom (at H100, a dangling bond on In, backed by two As and one O) in a stack of HfO₂ on In-terminated InAs(001), by the molecule"], "model": "The clean cell has 227 atoms and is 12.2 × 12.2 Å in the plane. It repeats 16 Å of InAs and 12 Å of amorphous HfO₂, with no vacuum. The cell is a periodic stack of 16 Å of InAs(001), at its own r²SCAN lattice in the plane, and 12 Å of amorphous HfO₂, of about 9.9 g/cm³. The channel's two faces have 35 In–O and 2 In–H bonds. The film has just enough oxygen to close every shell. The learned potentials NEP89 and PET-MAD melted the film and cooled it over about 160 ps, with restraints that kept the faces' chosen bonds, the layers and a small dipole, and kept it from crystallising. It was chosen from several such quenches for a clean gap and a weak field in the channel, in r²SCAN. r²SCAN made and undid 24 defects in it, to let it settle, and relaxed its atoms and its period. A real interface has many local structures, and this is only one model.", "method": "Plane-wave PAW DFT in our DFT code, with waves that fade out about a cutoff of 510 eV and end at 561, the one k-point (¼, ¼, ¼) and 0.01 eV of Gaussian smearing. A model of springs sketched routes for this step, with its possible partners and the sides from which they meet. A learned potential followed those, and proposed 4 routes. The meta-GGA r²SCAN took a single point at each one's top, and relaxed the ends of each, with all atoms free in a fixed lattice. It ran a climbing-image nudged elastic band of five inner images on 3 of them, and the one with about the lowest top is given, with a preference for the named bonds and for low ends. The screened hybrid HSE06 then relaxed that route's ends and band again. The values in the double range-separated hybrid HISS and the long-range corrected hybrid LC-ωPBE are single points on HSE06's structures. The values in r²SCAN+rVV10 and the GGA RPBE are single points on r²SCAN's structures. The periodic images of each stage's fitted dipole are removed by this study's own model of layered dielectrics. Every functional's start, top and end were solved with a search for lower electronic states. This is one step at one site of one model, and another mechanism can be lower. The energies have no vibrations, tunnelling or temperature.", "known_errors": "Against 10 measured activation energies of H₂'s reaction with dangling bonds and of the H's loss, with zero-point terms, HSE06 was 0.35 eV off on average (16% of their size). That missed our marks, but beat predicting no change between like cases. The others' mean misses were: HISS 0.36 eV (17%), r²SCAN 0.39 eV (18%). At the Si and Ge of a channel, its barriers counted from H₂ in the gas were on average 0.33 eV too low (21%), and its energies to free an H atom 0.48 eV too high (18%). Some of the measured barriers count from H₂ dissolved in the oxide, which could move that first error by 0.1 eV (6%) either way. Those are all in Si, SiGe, SiC or SiO₂, and no other material's, passivant's or step's energy was checked. In 162 cases drawn at random, a wider search from another seed found a top over 0.1 eV lower in r²SCAN for 11, by up to 1.05 eV (65% of its barrier). In 124 cases, VASP's r²SCAN barrier on the same structures differed by 0.01 eV on average (0.9%). A site alone was relaxed once from the clean stack's structure, with no search for lower forms. ", "notes": ["In HSE06 and r²SCAN the H that is given off ends bonded to As76 and In87, and not as a free atom.", "In r²SCAN another route's start, with the reactants placed otherwise, lies 0.06 eV under this one's, so the barrier from there is that much higher.", "The two paths differ in whether In88–O95 changes, so some of the functionals' spread may come from that.", "In HSE06, HISS, r²SCAN, r²SCAN+rVV10 and RPBE the start has an electron in the stack's own bands, or on atoms further from the site. Its energy then may depend on this thin cell, so no barrier or reaction energy uses it.", "In LC-ωPBE the start has spin or a change of bonds elsewhere in the stack. Its energy then depends on this thin cell, so no barrier or reaction energy uses it."], "conventions": "The reaction energy is the end's less the start's. Each is this route's own local minimum, with the reactants or the products side by side, and their lowest form can lie well under it. Atoms keep their numbers in the clean stack, but for added ones and the site's own H, which follow those, and z runs across the layers. Each near atom is given in one periodic image, so a bond may cross the cell's edge. An IAO charge is an atom's charge in our DFT code's intrinsic atomic orbitals.", "bonds_in_HSE06": {"broken": ["As76–In87", "N228–H231"], "formed": ["As76–H231", "In87–H231", "O122–Hf148", "Hf130–N228"]}, "reverse_barrier_eV": {"HSE06": 0.92, "HISS": 0.98, "LC-ωPBE": 0.95, "r²SCAN": 0.86, "r²SCAN+rVV10": 0.86, "RPBE": 0.8}, "eV over the neutral dangling bond alone and NH₃ in the gas": {"top": {"HSE06": 2.08, "HISS": 2.03, "LC-ωPBE": 1.86, "r²SCAN": 1.68, "r²SCAN+rVV10": 1.38, "RPBE": 2.62}, "end": {"HSE06": 1.16, "HISS": 1.05, "LC-ωPBE": 0.9, "r²SCAN": 0.82, "r²SCAN+rVV10": 0.51, "RPBE": 1.81}}, "paths": {"HSE06": {"distance_along_it_angstrom": [0.0, 1.17, 1.97, 2.92, 3.8, 4.71, 5.51], "uncorrected_energy_eV": [0.0, 0.06, 0.11, 2.18, 1.69, 1.51, 1.27], "lengths_angstrom": {"As76–In87": [2.63, 2.63, 2.63, 2.67, 2.93, 3.34, 3.53], "As76–H231": [3.45, 3.86, 3.44, 3.19, 2.68, 2.07, 1.58], "In87–H231": [2.87, 2.88, 2.72, 1.96, 1.78, 1.79, 2.02], "O122–Hf148": [3.01, 3.03, 2.9, 2.63, 2.54, 2.55, 2.58], "Hf130–N228": [3.69, 3.5, 3.37, 2.85, 2.39, 2.39, 2.4], "N228–H231": [1.02, 1.01, 1.02, 1.87, 2.52, 2.87, 3.4]}}, "r²SCAN": {"distance_along_it_angstrom": [0.0, 1.36, 2.27, 3.32, 4.19, 5.09, 6.01], "uncorrected_energy_eV": [0.0, 0.05, 0.07, 1.97, 1.52, 1.39, 1.11], "lengths_angstrom": {"As76–In87": [2.63, 2.63, 2.63, 2.67, 2.87, 3.27, 3.52], "As76–H231": [3.45, 3.95, 3.46, 3.2, 2.78, 2.16, 1.59], "In87–H231": [2.84, 2.88, 2.75, 1.93, 1.78, 1.78, 2.01], "In88–O95": [3.04, 3.13, 3.06, 2.92, 2.67, 2.46, 2.43], "O122–Hf148": [3.01, 3.02, 2.92, 2.62, 2.52, 2.53, 2.55], "Hf130–N228": [3.67, 3.48, 3.41, 2.85, 2.37, 2.37, 2.38], "N228–H231": [1.02, 1.02, 1.02, 1.86, 2.49, 2.75, 3.35]}}}, "hydrogen's_vibrations_in_r²SCAN": {"moving_atoms_with_all_others_held": ["H231"], "harmonic_modes_per_cm": {"start": [959, 1146, 3357], "top": [547, 613, 902], "end": [496, 638, 1537]}, "note": "The top's unstable mode needs atoms that are held here, so it isn't among these, and the top's zero-point term keeps a mode too many.", "zero_point_energy_to_add_eV": {"barrier": {"H": -0.211, "D": -0.149}, "reverse_barrier": {"H": -0.038, "D": -0.027}, "reaction_energy": {"H": -0.173, "D": -0.122}}}, "rates": {"about": "Estimates as (kT/h) exp(−barrier/kT), with any zero-point term above, and with no entropy or tunnelling. They are for atoms that already lie as at that end, so the supply of a reactant isn't in them. A barrier under 0.15 eV has none, nor has a path with no top between its ends, or an end that is held or that lies over a dip. The isotope ratio is from the harmonic partition functions of the modes above. An error of 0.1 eV is a factor of 18 at 125 °C, and of 6 at 400 °C.", "reverse at 125 °C": {"log10_per_second": {"HSE06": 1.8, "HISS": 1.0, "LC-ωPBE": 1.4, "r²SCAN": 2.5, "r²SCAN+rVV10": 2.5, "RPBE": 3.3}, "spread_in_decades": 2.3, "rate_over_that_with_D_for_every_moving_H": 1.3}, "reverse at 400 °C": {"log10_per_second": {"HSE06": 6.5, "HISS": 6.1, "LC-ωPBE": 6.3, "r²SCAN": 7.0, "r²SCAN+rVV10": 7.0, "RPBE": 7.4}, "spread_in_decades": 1.3, "rate_over_that_with_D_for_every_moving_H": 1.1}}, "electrons_in_HSE06": {"gap of InAs, eV": 0.25, "start": {"iao_charges": {"N228": -0.72, "H229": 0.3, "H230": 0.32, "H231": 0.3, "In88": 0.72}, "hirshfeld_spins": {"In84": 0.04, "In83": 0.03, "In86": 0.03, "In67": 0.03}}, "top": {"iao_charges": {"N228": -0.79, "H229": 0.3, "H230": 0.3, "H231": -0.02, "In88": 0.76}, "hirshfeld_spins": {"H231": 0.25, "N228": 0.24, "As76": 0.11, "In87": 0.11}, "localised orbitals over the valence edge of InAs": [{"eV": 0.84, "spin": "down", "filling": 0.0, "largest_shares": {"H231": 0.23, "N228": 0.15, "As76": 0.1, "As77": 0.07}}]}, "end": {"iao_charges": {"N228": -0.85, "H229": 0.28, "H230": 0.29, "H231": -0.06, "In88": 0.77}, "hirshfeld_spins": {"In87": 0.28, "As76": 0.16, "As77": 0.15, "O99": 0.05}, "localised orbitals over the valence edge of InAs": [{"eV": 0.69, "spin": "up", "filling": 1.0, "largest_shares": {"In87": 0.19, "As77": 0.15, "As76": 0.13, "H231": 0.11}}]}}, "ends_in_HSE06": {"start": [{"atom": "N228", "bonds_angstrom": {"H229": 1.015, "H231": 1.016, "H230": 1.039, "In88": 2.254}, "bond_angles_degrees": [97.3, 106.1, 106.9, 113.2, 113.3, 117.8]}, {"atom": "H229", "bonds_angstrom": {"N228": 1.015}}, {"atom": "H230", "bonds_angstrom": {"N228": 1.039}}, {"atom": "H231", "bonds_angstrom": {"N228": 1.016}}, {"atom": "In88", "bonds_angstrom": {"O91": 2.105, "N228": 2.254, "As80": 2.603, "As79": 2.649}, "bond_angles_degrees": [83.9, 94.9, 107.5, 116.4, 119.4, 133.5]}], "end": [{"atom": "N228", "bonds_angstrom": {"H229": 1.018, "H230": 1.022, "In88": 2.188, "Hf130": 2.401}, "bond_angles_degrees": [96.6, 101.0, 101.7, 105.2, 107.7, 140.2]}, {"atom": "H229", "bonds_angstrom": {"N228": 1.018}}, {"atom": "H230", "bonds_angstrom": {"N228": 1.022}}, {"atom": "H231", "bonds_angstrom": {"As76": 1.583, "In87": 2.021}, "bond_angles_degrees": [156.9]}, {"atom": "In88", "bonds_angstrom": {"O91": 2.134, "N228": 2.188, "As80": 2.667, "As79": 2.71}, "bond_angles_degrees": [83.9, 98.9, 108.5, 111.7, 119.6, 131.8]}]}, "near_atoms_in_HSE06_angstrom": {"start": {"H231": [0.53, 0.36, -0.37], "H230": [0.89, 0.22, 1.24], "H229": [-0.12, 1.46, 0.63], "N228": [0.71, 0.9, 0.47], "In87": [-1.58, -1.54, 0.06], "O136": [1.26, -1.04, 2.29], "O99": [-1.53, -1.25, 2.23], "In88": [2.45, 2.09, -0.32], "As76": [-2.8, 0.38, -1.27], "As77": [0.25, -2.87, -1.3], "In71": [-1.17, 1.76, -2.9], "In72": [1.86, -1.32, -2.89], "As80": [3.63, 0.04, -1.42], "Hf117": [-0.12, -0.77, 3.64], "As79": [0.58, 3.39, -1.68], "O97": [-1.82, 3.17, 0.79], "O122": [-0.16, 1.33, 3.44], "O96": [-3.03, 1.51, 2.37], "O90": [-3.23, -2.7, 0.65], "Hf130": [-1.47, 2.8, 2.77], "O95": [3.72, 0.76, 2.16], "Hf163": [3.09, -0.86, 3.11], "In84": [-3.89, 2.12, 0.5], "O224": [1.87, 0.22, 4.46], "O198": [0.4, 3.82, 3.07], "O91": [3.93, 3.27, 0.59], "In68": [-4.29, -1.24, -2.83], "Hf154": [4.76, 2.49, 2.29], "Hf148": [-1.54, 1.34, 6.11]}, "top, those over 0.1 Å from the start": {"H231": [0.0, 0.0, 0.0], "H230": [0.51, 0.65, 1.56], "H229": [-0.39, 1.69, 0.53], "N228": [0.49, 1.5, 1.0], "In87": [-1.41, -1.36, 0.08], "In88": [2.22, 2.02, -0.1], "In72": [1.78, -1.34, -2.83], "As80": [3.48, 0.08, -1.33], "O97": [-1.99, 3.25, 0.76], "O122": [-0.23, 1.3, 3.73], "O90": [-3.11, -2.61, 0.6], "Hf130": [-1.39, 2.77, 2.73]}, "end, those over 0.1 Å from the start": {"H231": [-1.99, -0.1, -0.69], "H230": [0.45, 0.73, 1.52], "H229": [-0.32, 1.51, 0.32], "N228": [0.25, 1.66, 1.15], "In87": [-1.18, -1.66, 0.32], "O99": [-1.48, -1.31, 2.42], "In88": [2.12, 2.09, 0.1], "As76": [-3.09, 0.69, -1.5], "As77": [0.29, -3.02, -1.41], "In71": [-1.23, 1.9, -2.99], "As80": [3.36, 0.14, -1.23], "Hf117": [-0.05, -0.78, 3.75], "O97": [-2.09, 3.33, 0.75], "O122": [-0.2, 1.28, 3.78], "O90": [-3.09, -2.63, 0.65], "Hf130": [-1.31, 2.72, 2.64], "In84": [-3.95, 2.27, 0.55], "O198": [0.47, 3.8, 3.16], "O91": [3.82, 3.26, 0.63], "In68": [-4.4, -1.23, -2.87], "Hf148": [-1.47, 1.34, 6.03]}}, "other_routes_in_r²SCAN": ["Its top lies 0.03 eV under the given one's.", "Its top lies 0.01 eV under the given one's."], "run_times": ["r²SCAN relaxation in our DFT code (227 atoms): 196 s on 16 vCPUs (AMD EPYC).", "r²SCAN single point with a search for lower states in our DFT code, 5 runs (226 to 230 atoms): 218 to 728 s each on 32 vCPUs (AMD EPYC, Intel Xeon).", "sketches of the reaction's routes from a model of springs: 7 s on 2 vCPUs (AMD EPYC).", "searches for saddles and their ends with a learned potential, and not DFT (230 atoms): 73 s on one shared H100.", "r²SCAN single point in our DFT code, 4 runs (230 atoms): 199 to 291 s each on 32 vCPUs (Intel Xeon).", "r²SCAN relaxation of a reaction's end in our DFT code, 9 runs (226 to 230 atoms): 188 to 949 s each on 32 vCPUs (AMD EPYC, Intel Xeon).", "r²SCAN elastic band in our DFT code, 3 runs (230 atoms): 167 to 199 s each on one H100.", "HSE06 relaxation in our DFT code (227 atoms): 31 s on one H200.", "HSE06 single point with a search for lower states in our DFT code, 2 runs (226 to 227 atoms): 84 to 90 s each on one H200.", "HSE06 relaxation of a reaction's end in our DFT code, 2 runs (230 atoms): 1,120 to 4,225 s each on 32 vCPUs (AMD EPYC, Intel Xeon).", "HSE06 elastic band in our DFT code (230 atoms): 548 s on one H100.", "HSE06 single point with a search for lower states in our DFT code, 3 runs (230 atoms): 81 to 105 s each on one H100.", "HSE06 relaxation of a reaction's end in our DFT code (226 atoms): 36 s on one H200.", "HISS single point with a search for lower states in our DFT code, 3 runs (230 atoms): 92 to 123 s each on one H100.", "HISS single point with a search for lower states in our DFT code, 2 runs (226 to 227 atoms): 110 to 124 s each on one H200.", "RPBE single point with a search for lower states in our DFT code, 5 runs (226 to 230 atoms): 130 to 429 s each on 32 vCPUs (AMD EPYC, Intel Xeon).", "r²SCAN+rVV10 single point with a search for lower states in our DFT code, 5 runs (226 to 230 atoms): 160 to 586 s each on 32 vCPUs (AMD EPYC, Intel Xeon).", "LC-ωPBE single point with a search for lower states in our DFT code, 3 runs (230 atoms): 207 to 356 s each on one H100.", "LC-ωPBE single point with a search for lower states in our DFT code, 2 runs (226 to 227 atoms): 165 to 189 s each on one H200.", "r²SCAN displacements of hydrogen in our DFT code, 3 runs (230 atoms): 363 to 384 s each on 32 vCPUs (AMD EPYC)."]}